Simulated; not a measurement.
{"subject": "2H-MoS₂ with As on 1.56% of the S sites (5.8×10²⁰ cm⁻³)", "series": ["Dopants on 1.56% of the S sites of 2H-MoS₂ (5.8×10²⁰ cm⁻³)", "As on S in 2H-MoS₂"], "host": {"name": "2H-MoS₂", "space_group": "P6_3/mmc", "conventional_vectors_ang": {"a": [3.173, 0.0, 0.0], "b": [-1.587, 2.748, 0.0], "c": [0.0, 0.0, 12.436]}, "about": "Its lattice was relaxed beforehand in our DFT code, with r²SCAN+rVV10. It's the bulk layered crystal, and not a monolayer. Where the cell has several layers, only one holds a dopant.", "conduction_edge_at": "0.53 of the way from Γ to K", "valence_edge_at": "Γ"}, "cell": {"about": "One neutral dopant in a periodic cell with the undoped lattice, so the dopants form an ordered array, all of them substitutional, with no pairs, clusters or compensating defects. It doesn't show whether so much can be dissolved, or how much of it would be active in a real sample. In particular, one neutral dopant can't form a negative DX centre by taking another's electron.", "formula": "Mo32S63As", "nearest_dopants_apart_ang": 12.4, "vectors_ang": [[0.0, 0.0, -12.436], [6.346, -10.992, 0.0], [-6.346, -10.992, 0.0]]}, "structure": {"method": "r²SCAN+rVV10 in VASP 6.6.1 (our patched build), on a k-mesh of 3×3×3, through Γ, with our own optimiser. PBEsol first relaxed 6 starts with no symmetry in a cell of 72 atoms: the dopant on its site, with its neighbours moved out or in, with a bond broken in either of two ways, and shaken. r²SCAN+rVV10 then relaxed the lowest few there, each with the symmetry that it nearly had, and the best once more with no symmetry and a bond stretched. The lowest, and up to three others that might be lower at this concentration, were then relaxed in this cell. A form with less symmetry is taken only if it's lower by about 0.03 eV. In r²SCAN+rVV10, a dopant whose valence differs from the replaced atom's began with a moment, and unless one is given lost it, or was lower without it. A hybrid's own relaxation, which wasn't run, might trap a carrier that this leaves free.", "site": "S site, beside 3 Mo", "point_group": "3m", "keeps_the_site's_symmetry": true, "dopant's_move_ang": 0.19, "bonds_ang": ["Mo 2.539", "Mo 2.539", "Mo 2.539"], "the_replaced_atom's_bonds_ang": ["Mo 2.405", "Mo 2.405", "Mo 2.405"], "atoms_near_the_dopant_ang": ["As 0.000 0.000 0.000", "Mo 0.000 1.844 1.745", "Mo -1.597 -0.922 1.745", "Mo 1.597 -0.922 1.745", "S -1.586 -2.749 0.188", "S 1.587 2.748 0.188", "S 1.586 -2.749 0.188", "S 3.174 0.001 0.188", "S -1.587 2.748 0.188", "S -3.174 0.001 0.188", "S 0.000 0.000 3.273", "S 0.000 1.832 -2.918", "S -1.586 -0.916 -2.918", "S 1.586 -0.916 -2.918", "Mo 0.000 -3.673 1.739", "Mo 3.181 1.836 1.739", "Mo -3.181 1.836 1.739"]}, "lattice_strain": {"method": "r²SCAN+rVV10 in VASP 6.6.1 (our patched build): the doped cell's stress, less the undoped cell's and corrected for the plane waves' cutoff and the forces left on its atoms, over the host's stiffness. This is the strain that would free the cell, to first order, averaged over the dopant's orientations. It includes the free carriers' own effect. The bands below are at the undoped lattice, and the gap's further change is the undoped host's under this strain, in r²SCAN+rVV10.", "known_error": "Against measured lattices, for 17 dopants in Si, Ge, diamond, GaAs, GaSb and two oxides, the median error in the strain over the dopants' density was 0.25 Å³, or 9%, with every sign right, which passed our check. In those oxides, Nb's in SrTiO₃ was 1% too large, and Sn's in In₂O₃ 37% too small. It has no layered host.", "mean_linear_strain_percent": -0.083, "by_axis_percent": {"across c": 0.185, "along c": -0.619}, "linear_strain_over_the_dopants'_density_ang3": -1.44, "gap's_further_change_eV": -0.037}, "bands": {"method": "Each method is a self-consistent run in VASP 6.6.1 (our patched build) on the structure above, with a Gaussian smearing of 0.08 eV and no spin–orbit coupling. Our own script unfolds its orbitals by projecting them on the host's Bloch states. A doped cell's band edge is where most of the weight of the host's edge state has gone, so the dopant's own states may lie in the gap beyond it. Where the dopant splits degenerate states, an edge or valley is the mean of those that fold onto one k-point of the cell. Changes are from the same cell with no dopant, and an edge's own shift is against the mean potential at the cores of the host's atoms beyond the dopant's neighbours. A share on an atom is that of the weight within all the atoms' spheres. Carriers count as free where over half of their orbital (or 35%, if that gives a whole number of them) lies on the host's few states nearest the edge, or nearly all on its nearest dozen, and the edge itself holds some. Two filled orbitals that share one such state evenly count as one. The plane waves reach 330 eV, with the PAW files As_GW, Mo_sv and S_GW. The undoped host's Fermi surface for that many carriers comes from fine k-meshes of its primitive cell, in the same method, at 0 K, and gives the rigid bands' values. The unfolded band's shift and slope at one pair of k-points then give the values with the dopant, and those with the same carriers in a uniform background in its place. Those points lie away from the array's Bragg planes, on HSE06's surface for the nearest of 0.5, 1, 2 or 3 carriers in the cell. An ordered array also slows an orbital just by mixing in the host's states that it folds nearby, as a random alloy wouldn't. So the slope is divided by that which the same mixture of up to 14 of the nearest would have in the rigid bands. The Fermi level and the edges keep the array's repulsion between those states, except among nearly level ones, whose mean is taken. The optical mass is ne²/ε₀ωp², with ωp unscreened, so a measured plasma edge lies lower by about √ε∞. It has no enhancement by phonons. None of these functionals has the carriers' dynamical screening, which narrows a real doped crystal's gap, and only the hybrid has part of their exchange. The array folds host states near the valence edge onto each other, and the dopant's self-consistent potential mixes them. The scattering potential is the root-mean-square matrix element between those that first become nearly level, about 0.48 eV from the edge and 0.57 Å⁻¹ apart, times the cell's volume. Where a second band is nearly level at the same wavevector, the mean includes the element with it too, which may be zero by symmetry. In the Born approximation the rate of scattering between them goes as its square. It isn't a mobility, and says nothing of scattering between other states. It's left out where the dopant mixes them strongly with further levels.", "known_error": "The masses missed our check against measured plasma energies: for 10 pairs of host and dopant, HSE06's median error was 32%, and the meta-GGAs' 19 to 34%. In HSE06, Mo in In₂O₃ got no mass, and counts as a miss. P in Ge was within 1%, Sn in In₂O₃ about 10% too light, C in GaAs 45% too heavy, and Nb in SrTiO₃ 65% too light. Two labs' masses for Al in ZnO themselves differ by a factor of 1.8. The rise of the absorption edge, or of the Fermi level over the valence edge, missed our check: for 10 donors in oxides and GaN, HSE06's was always above the measured one, by a median of 0.24 eV, or 82%, and the meta-GGAs' by 0.23 to 0.29 eV. It had the right order in 39 of the 41 pairs of one lab's samples that differ by over 0.05 eV. The gap's narrowing by carriers missed our check: for Si in β-Ga₂O₃ and Zn in GaAs, HSE06 gave only about 12% of that inferred from measurements, and the meta-GGAs about 5%. In our tests on F in ZnO and Al in Si, a cutoff of 620 eV with finer grids moved the meta-GGAs' change of gap, Fermi level and mass by at most 1%. For Al in 54 atoms of Si, a finer k-mesh moved HSE06's by 3%, 1% and under 1%. The array's shape matters. For 147 dopants in two shapes of cell, scaled to one concentration, r²SCAN's change of gap differed by a median of 0.012 eV (28% of it), and for one in ten by over 0.04 eV, or more than its own size. Between two shapes of cell, for 120 donors and acceptors in r²SCAN, the dopant's effect on the Fermi level differed by a median of 0.006 eV (2% of its depth), and for one in ten by over 0.04 eV (9%). Its effect on the mass differed by under 4% of the mass for nine in ten. ", "HSE06, a screened hybrid": {"k_mesh": "2×2×2, shifted off Γ", "spin": "It was run without spin.", "outcome": "Each dopant gives 1 free hole to the host's valence band, or 5.8×10²⁰ cm⁻³.", "undoped_gap_eV": 1.489, "gap_change_eV": -0.102, "conduction_edge": {"shift_eV": 0.015, "weight_kept_percent": 98, "on_the_dopant_percent": 0.2}, "valence_edge": {"shift_eV": 0.117, "weight_kept_percent": 97, "on_the_dopant_percent": 1.7}, "next_valleys": [{"band": "conduction", "at": "K", "from_the_edge_when_undoped_eV": -0.001, "change_eV": 0.018}], "free_holes": {"with_the_dopant": {"fermi_level_below_the_valence_edge_eV": 0.326, "fermi_level_below_the_conduction_edge_eV": 1.713, "optical_mass_in_electron_masses": 0.771, "unscreened_plasma_energy_eV": 1.02}, "undoped_in_a_uniform_background": {"gap_change_eV": -0.048, "fermi_level_below_the_valence_edge_eV": 0.356, "optical_mass_in_electron_masses": 0.739, "unscreened_plasma_energy_eV": 1.04}, "undoped_with_rigid_bands": {"fermi_level_below_the_valence_edge_eV": 0.343, "optical_mass_in_electron_masses": 0.764, "optical_mass_by_axis": {"across c": 0.71}, "unscreened_plasma_energy_eV": 1.02, "states_at_the_fermi_level_per_eV_cm3": 2.7e+21}}, "band_at_the_fermi_surface": {"slope_over_the_undoped_band's": 0.99, "with_only_the_seven_nearest_put_down_to_the_array": 0.97, "with_the_array's_own_slowing": 0.89, "weight_kept_percent": 87, "on_the_dopant_percent": 3.3, "mostly_in_its_shell": "p", "on_the_replaced_atom_when_undoped_percent": 0.5}, "scattering_potential_for_holes_eV_ang3": 82.0}, "r²SCAN, a meta-GGA": {"k_mesh": "4×4×4, shifted off Γ", "spin": "It was run without spin.", "outcome": "Each dopant gives 1 free hole to the host's valence band, or 5.8×10²⁰ cm⁻³.", "undoped_gap_eV": 1.03, "gap_change_eV": -0.042, "conduction_edge": {"shift_eV": 0.014, "weight_kept_percent": 98, "on_the_dopant_percent": 0.2}, "valence_edge": {"shift_eV": 0.056, "weight_kept_percent": 97, "on_the_dopant_percent": 1.5}, "next_valleys": [{"band": "conduction", "at": "K", "from_the_edge_when_undoped_eV": 0.064, "change_eV": 0.01}], "free_holes": {"with_the_dopant": {"fermi_level_below_the_valence_edge_eV": 0.296, "fermi_level_below_the_conduction_edge_eV": 1.284, "optical_mass_in_electron_masses": 0.859, "unscreened_plasma_energy_eV": 0.962}, "undoped_in_a_uniform_background": {"gap_change_eV": 0.007, "fermi_level_below_the_valence_edge_eV": 0.32, "optical_mass_in_electron_masses": 0.821, "unscreened_plasma_energy_eV": 0.984}, "undoped_with_rigid_bands": {"fermi_level_below_the_valence_edge_eV": 0.321, "optical_mass_in_electron_masses": 0.818, "optical_mass_by_axis": {"across c": 0.758}, "unscreened_plasma_energy_eV": 0.985, "states_at_the_fermi_level_per_eV_cm3": 2.9e+21}, "rigid_bands'_change_with_spin_orbit_coupling": {"fermi_level's_depth_eV": 0.0, "optical_mass_percent": 0}}, "band_at_the_fermi_surface": {"slope_over_the_undoped_band's": 0.95, "with_only_the_seven_nearest_put_down_to_the_array": 0.94, "with_the_array's_own_slowing": 0.87, "weight_kept_percent": 88, "on_the_dopant_percent": 3.0, "mostly_in_its_shell": "p", "on_the_replaced_atom_when_undoped_percent": 0.5}, "scattering_potential_for_holes_eV_ang3": 60.0}, "TASK, a meta-GGA made for band gaps": {"k_mesh": "4×4×4, shifted off Γ", "spin": "It was run without spin.", "outcome": "Each dopant gives 1 free hole to the host's valence band, or 5.8×10²⁰ cm⁻³.", "undoped_gap_eV": 1.225, "gap_change_eV": -0.052, "conduction_edge": {"shift_eV": 0.01, "weight_kept_percent": 97, "on_the_dopant_percent": 0.2}, "valence_edge": {"shift_eV": 0.063, "weight_kept_percent": 97, "on_the_dopant_percent": 1.5}, "next_valleys": [{"band": "conduction", "at": "K", "from_the_edge_when_undoped_eV": -0.072, "change_eV": 0.018}], "free_holes": {"with_the_dopant": {"fermi_level_below_the_valence_edge_eV": 0.309, "fermi_level_below_the_conduction_edge_eV": 1.482, "optical_mass_in_electron_masses": 0.819, "unscreened_plasma_energy_eV": 0.985}, "undoped_in_a_uniform_background": {"gap_change_eV": 0.005, "fermi_level_below_the_valence_edge_eV": 0.334, "optical_mass_in_electron_masses": 0.787, "unscreened_plasma_energy_eV": 1.0}, "undoped_with_rigid_bands": {"fermi_level_below_the_valence_edge_eV": 0.335, "optical_mass_in_electron_masses": 0.785, "optical_mass_by_axis": {"across c": 0.726, "along c": 0.936}, "unscreened_plasma_energy_eV": 1.01, "states_at_the_fermi_level_per_eV_cm3": 2.8e+21}}, "band_at_the_fermi_surface": {"slope_over_the_undoped_band's": 0.96, "with_only_the_seven_nearest_put_down_to_the_array": 0.95, "with_the_array's_own_slowing": 0.87, "weight_kept_percent": 88, "on_the_dopant_percent": 2.9, "mostly_in_its_shell": "p", "on_the_replaced_atom_when_undoped_percent": 0.5}, "scattering_potential_for_holes_eV_ang3": 61.0, "notes": ["In this method the undoped conduction band has another state 0.07 eV further into the gap than the edge that is followed, and so a narrower gap than is given."]}, "LAK, a meta-GGA made for gaps and bonding": {"k_mesh": "4×4×4, shifted off Γ", "spin": "It was run without spin.", "outcome": "Each dopant gives 1 free hole to the host's valence band, or 5.8×10²⁰ cm⁻³.", "undoped_gap_eV": 1.08, "gap_change_eV": -0.046, "conduction_edge": {"shift_eV": 0.015, "weight_kept_percent": 98, "on_the_dopant_percent": 0.2}, "valence_edge": {"shift_eV": 0.061, "weight_kept_percent": 97, "on_the_dopant_percent": 1.5}, "next_valleys": [{"band": "conduction", "at": "K", "from_the_edge_when_undoped_eV": 0.038, "change_eV": 0.013}], "free_holes": {"with_the_dopant": {"fermi_level_below_the_valence_edge_eV": 0.299, "fermi_level_below_the_conduction_edge_eV": 1.334, "optical_mass_in_electron_masses": 0.846, "unscreened_plasma_energy_eV": 0.969}, "undoped_in_a_uniform_background": {"gap_change_eV": 0.003, "fermi_level_below_the_valence_edge_eV": 0.323, "optical_mass_in_electron_masses": 0.812, "unscreened_plasma_energy_eV": 0.99}, "undoped_with_rigid_bands": {"fermi_level_below_the_valence_edge_eV": 0.324, "optical_mass_in_electron_masses": 0.81, "optical_mass_by_axis": {"across c": 0.758, "along c": 0.939}, "unscreened_plasma_energy_eV": 0.99, "states_at_the_fermi_level_per_eV_cm3": 2.9e+21}}, "band_at_the_fermi_surface": {"slope_over_the_undoped_band's": 0.96, "with_only_the_seven_nearest_put_down_to_the_array": 0.94, "with_the_array's_own_slowing": 0.87, "weight_kept_percent": 89, "on_the_dopant_percent": 2.9, "mostly_in_its_shell": "p", "on_the_replaced_atom_when_undoped_percent": 0.5}, "scattering_potential_for_holes_eV_ang3": 59.0}}, "run_times": ["PBEsol relaxation of a doped cell in VASP, 6 runs (72 atoms): 508 to 1,504 s each on 8 vCPUs (AMD EPYC, Intel Xeon).", "r²SCAN+rVV10 relaxation of a doped cell in VASP, 3 runs (72 to 96 atoms): 1,225 to 2,639 s each on 32 vCPUs (AMD EPYC, Intel Xeon).", "r²SCAN bands of the doped cell in VASP (96 atoms): 1,234 s on 32 vCPUs (AMD EPYC).", "r²SCAN+rVV10 stress of the doped cell in VASP (96 atoms): 1,885 s on 32 vCPUs (AMD EPYC).", "r²SCAN+rVV10 stress of the undoped cell in VASP (96 atoms): 2,568 s on 32 vCPUs (Intel Xeon).", "r²SCAN bands of the undoped cell in VASP (96 atoms): 1,578 s on 32 vCPUs (AMD EPYC).", "r²SCAN bands of the undoped cell with carriers in a uniform background in VASP (96 atoms): 1,029 s on 32 vCPUs (AMD EPYC).", "TASK bands of the doped cell in VASP (96 atoms): 1,714 s on 32 vCPUs (AMD EPYC).", "TASK bands of the undoped cell in VASP (96 atoms): 1,169 s on 32 vCPUs (AMD EPYC).", "TASK bands of the undoped cell with carriers in a uniform background in VASP (96 atoms): 1,034 s on 32 vCPUs (AMD EPYC).", "LAK bands of the doped cell in VASP (96 atoms): 1,947 s on 32 vCPUs (AMD EPYC).", "LAK bands of the undoped cell in VASP (96 atoms): 840 s on 32 vCPUs (AMD EPYC).", "LAK bands of the undoped cell with carriers in a uniform background in VASP (96 atoms): 1,110 s on 32 vCPUs (AMD EPYC).", "HSE06 bands of the doped cell in VASP (96 atoms): 15,716 s on 32 vCPUs (AMD EPYC).", "HSE06 bands of the undoped cell in VASP (96 atoms): 19,301 s on 32 vCPUs (Intel Xeon).", "HSE06 bands of the undoped cell with carriers in a uniform background in VASP (96 atoms): 12,274 s on 32 vCPUs (AMD EPYC)."]}